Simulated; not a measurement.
{"formula": "Pt2RhGa", "space_group": "P4/mmm", "property": "optical response and colour of a metal", "method": {"name": "r²SCAN", "program": "dft", "known_error": "In our tests on 21 metals, its reflectance near 633 nm missed the measured one by 4 percentage points in the median, but by 19 to 28 in copper, TiN and AuAl₂, and in an earlier test by 38 in VN."}, "notes": ["The spectrum is that of independent particles, without local fields or spin–orbit coupling. The free electrons' damping isn't calculated, but taken as 0.1 eV. The transitions between bands are smeared by 0.1 eV, and their lifetimes, which would smooth peaks and dips, are left out.", "A reflectance is a flat surface's at normal incidence, and the colour is that of its mirror reflection in daylight. They and ε are means over polarisations. The film is free-standing and has that mean ε, and the sunlight is AM1.5G. The sphere is far smaller than the wavelength, and a value for a range is a mean over photon energy. The dip is the lowest clear local minimum from 390 to 750 nm, and its place is only rough.", "The lowest plasmon is taken as the first energy at which ε₁ rises through zero with an ε₂ under 2, or under 5 if that zero is sharp. The strongest peak of energy loss can lie far higher. Over 8 eV ε₁ often grazes zero, so the plasmon can be many eV wide, and another zero could have counted. Its energy hasn't been tested against measurement."], "structure": {"cell": {"a": 3.833, "c": 3.96}, "sites": [["Pt", "2e", 0, 0.5, 0.5], ["Rh", "1a", 0, 0, 0], ["Ga", "1c", 0.5, 0.5, 0]], "relaxed_in": "r²SCAN", "starting_structure": "a calculated one from the Alexandria database"}, "values": {"unscreened_plasma_energy_of_free_electrons_eV": 5.67, "least_unscreened_plasma_energy_over_polarisations_eV": 5.11, "polarisation_of_plasmon_and_onset": "across c", "lowest_plasmon_eV": 21.3, "interband_onset_eV": null, "reflectance_percent": {"450 nm": 61, "550 nm": 59, "633 nm": 54, "650 nm": 55}, "permittivity_at_633_nm": {"ε1": 4.1, "ε2": 25}, "dip_in_reflectance": {"wavelength_nm": 650, "reflectance_percent": 54}, "interband_ε2": {"0.5 eV": 29, "0.75 eV": 25, "1 eV": 32, "1.25 eV": 31, "1.5 eV": 33, "2 eV": 25, "3 eV": 17, "5 eV": 6.7}, "colour_CIELAB": {"L*": 81, "a*": -2, "b*": -2, "C*": 3}, "sunlight_absorbed_by_an_opaque_piece_percent": 38, "daylight_through_a_10_nm_film_percent": 16, "width_of_hyperbolic_range_eV": 0.0, "absorption_of_a_small_sphere_in_water_um2_per_um3": {"400 to 700 nm": 11, "700 to 1350 nm": 4.5}, "mean_interband_ε2_from_800_to_2500_nm": 30}, "ground_state": {"method": "r²SCAN", "program": "dft", "energy_above_hull_meV_per_atom": 27, "magnetic_order": "none"}, "notes_on_the_results": {"notes": ["The free electrons' plasma energy is 5.67 eV (5.9 across c and 5.1 along c). The plasmon is given for light polarised across c, where the crystal conducts best. That polarisation's ε₁ first rises through zero at 1.78 eV, but with an ε₂ of 26 that is too damped to count as a plasmon. The lowest zero that is sharp, or has little loss, is the plasmon at 21.30 eV.", "Up to 8 eV, the mean ε₂ of the transitions between bands has a local peak of 33 at 1.1 eV. For light polarised across c, the ε₂ of the transitions between bands is already over 1 at 0.3 eV, the lowest energy that is looked at, so no onset is given. A clear window, in which it stays under 1 just above the plasmon, is looked for only where the plasmon lies under 5 eV.", "At 633 nm, depending on the polarisation, it reflects 57% across c and 50% along c, a contrast of 6 points by the unrounded values.", "The absorption of a small sphere of it in water has no strong, clear peak between 0.5 and 5 eV, but rises to 75 μm² per μm³ by 5 eV. The sphere's plasmon needs ε₁ near −3.5 and a small ε₂.", "From 1.13 eV to 1.58 eV, ε₁ is negative for one polarisation and positive for another, and that is the widest of several such stretches. But to count as hyperbolic it has to be larger in size than ε₂ in both, and no such range is 0.05 eV wide. Within that stretch it comes nearest at 1.52 eV, where ε is −3.4 + 33i across c and 3.4 + 33i along c.", "The remaining notes are on the crystal's structure and ground state.", "Another structure of this formula, one from Alexandria in space group Fmmm, lies 23 meV per atom below the crystal."]}, "run_times": {"this_property": ["r²SCAN single point with independent-particle optics (4 atoms, 1,008 k-points, 252-point k-mesh for the optics, 68 bands, k·p interpolation between the k-points): 51 s on 4 vCPUs (AMD EPYC)."]}}